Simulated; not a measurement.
{"formula": "NiRuZnSn", "space_group": "F-43m", "property": "plasma frequency and Fermi velocity", "method": {"name": "r²SCAN", "program": "The DFT code and BoltzTraP2 26.3.1", "known_error": "In our tests on 28 metals, its plasma frequencies missed the measured ones by 13% in the median and were mostly too high, most of all in the magnets Fe and FeSn, at 1.7 and 2.6 times the measured."}, "notes": ["BoltzTraP2 interpolated the bands from 120 irreducible k-points. The sums over the Fermi surface are at 300 K, without spin–orbit coupling. The plasma frequency is Drude's, unscreened. All electrons are taken to have one mean free path λ, which isn't calculated. Correlations that make electrons heavier are left out."], "values": {"plasma_frequency_eV": 5.04, "rms_fermi_velocity_1e5_m_per_s": 5.59, "resistivity_times_mean_free_path_1e-16_ohm_m2": 12.6}, "structure": {"cell": {"a": 6.109}, "sites": [["Ni", "4a", 0, 0, 0], ["Ru", "4b", 0.5, 0.5, 0.5], ["Zn", "4c", 0.25, 0.25, 0.25], ["Sn", "4d", 0.75, 0.75, 0.75]], "relaxed_in": "r²SCAN", "starting_structure": "a calculated one from the Open Quantum Materials Database"}, "ground_state": {"method": "r²SCAN", "program": "dft", "energy_above_hull_meV_per_atom": 87, "magnetic_order": "none"}, "notes_on_the_results": {"notes": ["On their own k-mesh, these sums have 0.44 states per eV and atom at the Fermi level."]}, "run_times": {"this_property": ["r²SCAN single point with band energies, 3 runs (4 atoms, 9×9×9 k-mesh): from 8 s (bands at 56 k-points) to 29 s (bands at 320 k-points) on 4 vCPUs (Intel Xeon), summing to 47 s.", "BoltzTraP2, band interpolation and Boltzmann transport, 2 runs (4 atoms, 5 bands): 9 s (56 irreducible k-points) and 9 s (120 irreducible k-points) on 4 vCPUs (AMD EPYC).", "Together these used 4.3 vCPU-minutes."]}}